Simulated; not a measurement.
{"formula": "AgZr2S4", "space_group": "Fd-3m", "property": "optical response and colour of a metal", "method": {"name": "r²SCAN", "program": "dft", "known_error": "In our tests on 21 metals, its reflectance near 633 nm missed the measured one by 4 percentage points in the median, but by 19 to 28 in copper, TiN and AuAl₂, and in an earlier test by 38 in VN."}, "notes": ["The spectrum is that of independent particles, without local fields or spin–orbit coupling. The free electrons' damping isn't calculated, but taken as 0.1 eV. The transitions between bands are smeared by 0.1 eV, and their lifetimes, which would smooth peaks and dips, are left out.", "A reflectance is a flat surface's at normal incidence, and the colour is that of its mirror reflection in daylight. They and ε are means over polarisations. The film is free-standing and has that mean ε, and the sunlight is AM1.5G. The sphere is far smaller than the wavelength, and a value for a range is a mean over photon energy.", "The lowest plasmon is taken as the first energy at which ε₁ rises through zero with an ε₂ under 2, or under 5 if that zero is sharp. The strongest peak of energy loss can lie far higher. Over 8 eV ε₁ often grazes zero, so the plasmon can be many eV wide, and another zero could have counted. Its energy hasn't been tested against measurement."], "values": {"unscreened_plasma_energy_of_free_electrons_eV": 2.7, "lowest_plasmon_eV": 8.39, "interband_onset_eV": null, "reflectance_percent": {"450 nm": 32, "550 nm": 32, "633 nm": 25, "650 nm": 24}, "permittivity_at_633_nm": {"ε1": 8.8, "ε2": 1.2}, "interband_ε2": {"0.5 eV": 4.7, "0.75 eV": 2.4, "1 eV": 2.9, "1.25 eV": 2.5, "1.5 eV": 0.74, "2 eV": 1.2, "3 eV": 9.4, "5 eV": 6.6}, "colour_CIELAB": {"L*": 62, "a*": -7, "b*": -4, "C*": 8}, "sunlight_absorbed_by_an_opaque_piece_percent": 71, "daylight_through_a_10_nm_film_percent": 57, "absorption_of_a_small_sphere_in_water_um2_per_um3": {"400 to 700 nm": 8.3, "700 to 1350 nm": 7.0}, "mean_interband_ε2_from_800_to_2500_nm": 2.4}, "structure": {"origin_choice": 2, "cell": {"a": 10.723}, "sites": [["Ag", "8a", 0.125, 0.125, 0.125], ["Zr", "16d", 0.5, 0.5, 0.5], ["S", "32e", 0.2587, 0.2587, 0.2587]], "relaxed_in": "r²SCAN", "starting_structure": "a guess, made by putting other elements into another crystal's structure, and relaxing or resizing it with learned potentials"}, "ground_state": {"method": "r²SCAN", "program": "dft", "energy_above_hull_meV_per_atom": 49, "magnetic_order": "none"}, "notes_on_the_results": {"notes": ["The mean ε₁ first rises through zero at 0.95 eV, but with an ε₂ of 3.4 that is too damped to count as a plasmon. With such a loss a zero counts only if its width is under a fifth of its energy, and this one's width is 0.32 eV. The lowest zero that is sharp, or has little loss, is the plasmon at 8.39 eV.", "Up to 8 eV, the mean ε₂ of the transitions between bands has local peaks of 3.7 at 1.1 eV, 9.5 at 3.0 eV and 10 at 6.4 eV. It is already over 1 at 0.3 eV, the lowest energy that is looked at, so no onset is given. But it falls under 1 higher up. Counting only energies below 5 eV, it stays there longest from 1.44 eV, and that stretch ends at 1.94 eV. A clear window, in which it stays under 1 just above the plasmon, is looked for only where the plasmon lies under 5 eV.", "Between 0.5 and 5 eV, a small sphere of it in water absorbs with its most prominent peak at 0.83 eV, where its cross-section for each volume is 23 μm² per μm³ and ε is −3.0 + 3.8i. The sphere's plasmon needs ε₁ near −3.5 and a small ε₂."]}, "run_times": {"this_property": ["r²SCAN single point with independent-particle optics (14 atoms, 6×6×6 k-mesh, 176 bands, k·p interpolation between the k-points): 51 s on 4 vCPUs (AMD EPYC)."]}}